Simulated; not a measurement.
{"conductor": "Mo (bcc)", "grain_boundary": "asymmetric 33.6° boundary (-2 -13 5)/(-3 -3 2) (Σ33)", "guest": "O", "series": ["O at the asymmetric 33.6° boundary (-2 -13 5)/(-3 -3 2) (Σ33) of Mo (bcc)", "5.73 guests per nm² at the asymmetric 33.6° boundary (-2 -13 5)/(-3 -3 2) (Σ33) of Mo (bcc)"], "method_of_the_energies": "Plane-wave PAW DFT in our DFT code, at 0 K, without vibrations or spin–orbit coupling. The periodic cell has 296 atoms, and two boundaries about 16 Å apart, which an inversion makes alike. r²SCAN relaxed its atoms (to 0.015 eV/Å, on a coarser mesh, and without the program's test for saddles) and its third vector. The energies are single points on a mesh of 16 k-points in the whole zone, in a single layer along the normal, with a Gaussian smearing of 0.15 eV extrapolated to none, and with the search for lower electronic states on. Those in PBEsol and RPBE are on r²SCAN's structures, scaled evenly to each method's own bulk volume. The plane waves fade out smoothly around 540 eV in r²SCAN, 510 eV in PBEsol and 510 eV in RPBE. The segregation energy is the mean cost of moving a guest to the boundary from the perfect crystal, so a negative one favours the boundary. In the perfect crystal the guest has the lowest of 3 forms that r²SCAN relaxed, in holes that a learned potential proposed or in an atom's place. That cell is fixed, and has 144 sites and 64 k-points. Any of the host's atoms that are gained or lost count at the bulk's energy. The clean boundary has the same cutoffs and k-points.", "method_of_the_resistance": "Landauer transmission at zero bias between two semi-infinite perfect crystals, from plane-wave PAW DFT in our DFT code, in r²SCAN, PBEsol and LAK (the meta-GGA of Lebeda, Aschebrock and Kümmel), all on one structure. The junction's potential comes from a slab of 414 atoms, with about 15 Å or more of each crystal, k-points that span 38 Å or more, a Gaussian smearing of 0.1 eV and no search for lower electronic states. Each crystal's potential comes from a bulk run of its own. The plane waves fade out smoothly around 540 eV in r²SCAN, 510 eV in PBEsol and 570 eV in LAK. The conductance per area, G, is averaged over the electrons' energies at 300 K, with the atoms at rest, and is summed over 42 inequivalent k-points in r²SCAN, on a fixed mesh of 10×8. With G₁ and G₂ the perfect crystals' ballistic conductances, the specific resistance is 1/G − (1/G₁ + 1/G₂)/2, a formula that takes the arriving electrons' directions to be randomised. 1 fΩ m² is 10⁻¹⁵ Ω m². The junction is one boundary of the periodic cell, cut midway to the next on each side, and not relaxed again. The program's second, refined self-consistent run was left out.", "structure_found_by": "The clean boundary is the lowest that r²SCAN relaxed after a search on learned potentials. Each of its repeats was given 8 guests. 2 independent searches, and one more from their best, made 2,056 trials on the learned PET-MAD-XS, many with annealing, that varied the guests' places and the host's atoms. The learned PET-MAD ranked the best, and another learned potential annealed the lowest again. r²SCAN relaxed 12 candidates, and this is the lowest that ended soundly, as the relaxation's mesh ranked them. No larger repeat was tried, and the search kept the boundary to a layer about 10 Å thick. The host could rebuild, so the added resistance includes any change of the host's own form, and the segregation energy any gain that the clean boundary's search had missed.", "tests": "For three lone O and C atoms at such boundaries in Ru and Cu, finer meshes at the boundary changed the segregation energy by at most 0.025 eV (2.5%). A finer sum over k-points, with 15 Å of each crystal in place of 11, changed the added resistance by at most 3% of itself. Thicker grains weren't tested with a guest. Without one, grains about 1.7 times as thick changed the resistance by 7% in MoSi2, by 4% in Cu and by under 2% in seven other conductors. On 15 ordered grain boundaries in 11 conductors, 25 Å of each crystal in the slab changed the resistance by at most 0.5%. As a second code, SIESTA with TBtrans repeated 21 of our smaller general boundaries and faults in PBEsol, on the same structures and by the same formula. Of those, 9 had guests, and all were drawn at random. Our DFT code's whole resistance differed from SIESTA's by a median 0.9%, and by at most 19%.", "lab_check": "We found no usable measurement of what a known amount of an impurity adds to a boundary's resistance. On elemental metals' clean boundaries this method missed its lab check, as in earlier studies, since real polycrystals resisted up to several times as much. These energies haven't been compared with measurements.", "geometry": {"chosen": "At random, from the boundaries with unlike planes on the two sides that fit a small periodic cell, are turned by over 15° and lie over 10° from a symmetric one, leaving out those near Σ3 to Σ11. It stands for a general boundary, but isn't a draw from a real film's.", "lower grain": {"plane": "(-2 -13 5)", "along_x": "[-1 -1 -3]"}, "upper grain": {"plane": "(-3 -3 2)", "along_x": "[-1 -1 -3]"}, "disorientation_deg": 33.6, "that_smallest_equivalent_rotation's_axis_from_the_boundary's_normal_deg": 90, "sigma": 33, "largest_strain_of_either_grain_in_the_plane_percent": 0.0, "r²SCAN_lattice_constants_A": [3.151, 3.151, 3.151]}, "doubts": ["Some of these results are doubtful; see the notes after them."], "guests_per_nm2": 5.73, "segregation_energy_eV": {"r²SCAN": -2.78, "PBEsol": -2.71, "RPBE": -2.66}, "resistance": {"r²SCAN": {"specific_resistance_fOhm_m2": 1.14, "conductance_per_fOhm_m2": 0.5092, "perfect_crystal's_ballistic_conductance_per_fOhm_m2": {"lower grain": 1.22, "upper grain": 1.21}, "percent_of_channels_reflected": {"lower grain": 58.4, "upper grain": 57.8}, "percent_that_must_reflect_for_want_of_a_channel_at_the_same_wavevector_of_this_cell": {"lower grain": 6.0, "upper grain": 4.0}, "change_in_the_resistance_on_every_other_k_point_percent": 0.3}, "PBEsol": {"specific_resistance_fOhm_m2": 1.09, "conductance_per_fOhm_m2": 0.5297, "perfect_crystal's_ballistic_conductance_per_fOhm_m2": {"lower grain": 1.27, "upper grain": 1.24}, "percent_of_channels_reflected": {"lower grain": 58.1, "upper grain": 57.4}, "percent_that_must_reflect_for_want_of_a_channel_at_the_same_wavevector_of_this_cell": {"lower grain": 5.0, "upper grain": 4.0}, "change_in_the_resistance_on_every_other_k_point_percent": 0.6}, "LAK": {"specific_resistance_fOhm_m2": 1.21, "conductance_per_fOhm_m2": 0.4852, "perfect_crystal's_ballistic_conductance_per_fOhm_m2": {"lower grain": 1.18, "upper grain": 1.17}, "percent_of_channels_reflected": {"lower grain": 58.8, "upper grain": 58.4}, "percent_that_must_reflect_for_want_of_a_channel_at_the_same_wavevector_of_this_cell": {"lower grain": 6.0, "upper grain": 5.0}, "change_in_the_resistance_on_every_other_k_point_percent": 0.3}}, "its_range_across_methods_as_percent_of_their_mean": 10.3, "resistivity_that_one_such_boundary_across_a_line_every_10_nm_would_add_uOhm_cm": {"r²SCAN": 11.4, "PBEsol": 10.9, "LAK": 12.1}, "the_clean_boundary": {"r²SCAN_energy_J_m2": 2.08, "specific_resistance_fOhm_m2": {"r²SCAN": 0.838, "PBEsol": 0.813, "LAK": 0.886}}, "added_resistance": {"fOhm_m2": {"r²SCAN": 0.302, "PBEsol": 0.278, "LAK": 0.322}, "as_percent_of_the_clean": {"r²SCAN": 36.0, "PBEsol": 34.2, "LAK": 36.3}, "agreement": "Every method has the resistance rise.", "fOhm_m2_on_every_other_k_point": {"r²SCAN": 0.294, "PBEsol": 0.275, "LAK": 0.316}}, "the_boundary": {"about": "In r²SCAN, against the perfect crystal with as many atoms. An atom is disturbed if its dozen or so nearest neighbours lie, as a root mean square, over 0.27 Å from their places on either side. Those counts, the distances and the holes are of the host's atoms alone. A guest's neighbours reach to 1.25 times its shortest bond to another element, allowing for the atoms' sizes.", "guests": [{"height_over_the_boundary's_plane_A": -0.7, "neighbours_A": [["Mo", 1.99], ["Mo", 2.07], ["Mo", 2.07], ["Mo", 2.08]], "Voronoi_volume_A3": 11.9, "Bader_charge_e": -1.18}, {"height_over_the_boundary's_plane_A": -1.1, "neighbours_A": [["Mo", 2.0], ["Mo", 2.07], ["Mo", 2.07], ["Mo", 2.1]], "Voronoi_volume_A3": 10.9, "Bader_charge_e": -1.16}, {"height_over_the_boundary's_plane_A": 0.4, "neighbours_A": [["Mo", 1.96], ["Mo", 2.08], ["Mo", 2.1], ["Mo", 2.11]], "Voronoi_volume_A3": 12.0, "Bader_charge_e": -1.18}, {"height_over_the_boundary's_plane_A": 0.3, "neighbours_A": [["Mo", 2.07], ["Mo", 2.08], ["Mo", 2.08], ["Mo", 2.18], ["Mo", 2.52]], "Voronoi_volume_A3": 11.3, "Bader_charge_e": -1.21}, {"height_over_the_boundary's_plane_A": -0.2, "neighbours_A": [["Mo", 2.06], ["Mo", 2.07], ["Mo", 2.11], ["Mo", 2.2]], "Voronoi_volume_A3": 11.1, "Bader_charge_e": -1.17}, {"height_over_the_boundary's_plane_A": 1.0, "neighbours_A": [["Mo", 1.98], ["Mo", 2.01], ["Mo", 2.14], ["Mo", 2.21]], "Voronoi_volume_A3": 11.0, "Bader_charge_e": -1.14}, {"height_over_the_boundary's_plane_A": -0.3, "neighbours_A": [["Mo", 2.0], ["Mo", 2.15], ["Mo", 2.16], ["Mo", 2.3], ["Mo", 2.45]], "Voronoi_volume_A3": 11.8, "Bader_charge_e": -1.2}, {"height_over_the_boundary's_plane_A": 1.0, "neighbours_A": [["Mo", 2.02], ["Mo", 2.07], ["Mo", 2.11], ["Mo", 2.22]], "Voronoi_volume_A3": 11.9, "Bader_charge_e": -1.19}], "the_guest_in_the_bulk": {"sort": "an added atom", "neighbours_A": [["Mo", 1.94], ["Mo", 1.94], ["Mo", 2.12], ["Mo", 2.2], ["Mo", 2.28], ["Mo", 2.42]], "Voronoi_volume_A3": 9.8, "Bader_charge_e": -1.28}, "with_the_guests": {"repeat's_area_A2": 139.7, "excess_volume_A3_per_A2": 0.6, "disturbed_atoms_per_nm2": 30.1, "thickness_of_their_layer_A": 6.3, "change_in_pairs_within_3.8_A_per_nm2": {"Mo–Mo": -18.6}, "shortest_distances_A": {"Mo–Mo": {"here": 2.5, "in_the_bulk": 2.73}}, "roomiest_hole's_distance_to_its_atoms_A": {"here": 2.64, "in_the_bulk": 1.76}}, "clean": {"repeat's_area_A2": 139.7, "excess_volume_A3_per_A2": 0.24, "disturbed_atoms_per_nm2": 31.5, "thickness_of_their_layer_A": 5.3, "change_in_pairs_within_3.8_A_per_nm2": {"Mo–Mo": -8.6}, "shortest_distances_A": {"Mo–Mo": {"here": 2.5, "in_the_bulk": 2.73}}, "roomiest_hole's_distance_to_its_atoms_A": {"here": 2.09, "in_the_bulk": 1.76}}}, "structure": {"repeat_in_the_plane_A": [[10.4499, 0.0, 0.0], [0.0, 13.3676, 0.0]], "lower_crystal": {"fills_the_heights_below_A": 0.0, "vectors_A": [[-5.225, 0.0, 0.0], [0.0, -13.3676, 0.0], [0.475, 5.1985, 0.2239]], "atoms_A": [["Mo", 7.6, -9.283, -0.112]]}, "atoms_between_A": [["Mo", 2.861, 9.278, 0.115], ["Mo", 8.082, 9.282, 0.117], ["Mo", 3.322, 1.112, 0.331], ["Mo", 8.548, 1.119, 0.332], ["Mo", 9.03, 6.315, 0.562], ["Mo", 3.805, 6.31, 0.563], ["Mo", 9.497, 11.514, 0.787], ["Mo", 4.273, 11.509, 0.787], ["Mo", 4.743, 3.34, 1.007], ["Mo", 9.971, 3.349, 1.01], ["Mo", 0.009, 8.547, 1.236], ["Mo", 5.234, 8.54, 1.239], ["Mo", 0.469, 0.376, 1.453], ["Mo", 5.696, 0.368, 1.457], ["Mo", 6.186, 5.568, 1.675], ["Mo", 0.961, 5.575, 1.682], ["Mo", 6.647, 10.768, 1.907], ["Mo", 1.419, 10.774, 1.91], ["Mo", 1.883, 2.598, 2.13], ["Mo", 7.118, 2.602, 2.134], ["Mo", 7.603, 7.801, 2.354], ["Mo", 2.378, 7.806, 2.359], ["Mo", 2.836, 12.979, 2.572], ["Mo", 8.069, 12.989, 2.574], ["Mo", 8.559, 4.838, 2.792], ["Mo", 3.333, 4.835, 2.803], ["Mo", 3.799, 10.018, 3.035], ["Mo", 9.029, 10.024, 3.041], ["Mo", 4.253, 1.842, 3.22], ["Mo", 9.481, 1.854, 3.243], ["Mo", 9.99, 7.05, 3.463], ["Mo", 4.755, 7.043, 3.463], ["Mo", 10.433, 12.227, 3.691], ["Mo", 5.21, 12.235, 3.704], ["Mo", 5.695, 4.091, 3.911], ["Mo", 0.464, 4.08, 3.946], ["Mo", 6.185, 9.301, 4.157], ["Mo", 0.959, 9.288, 4.165], ["Mo", 6.617, 1.11, 4.344], ["Mo", 1.37, 1.106, 4.343], ["Mo", 7.145, 6.316, 4.576], ["Mo", 1.932, 6.297, 4.584], ["Mo", 7.559, 11.484, 4.815], ["Mo", 2.335, 11.487, 4.822], ["Mo", 2.797, 3.326, 4.992], ["Mo", 8.039, 3.369, 5.046], ["Mo", 8.559, 8.592, 5.256], ["Mo", 3.337, 8.576, 5.264], ["Mo", 3.704, 0.372, 5.438], ["Mo", 8.987, 0.372, 5.463], ["Mo", 9.584, 5.567, 5.683], ["Mo", 4.313, 5.499, 5.771], ["Mo", 4.723, 10.739, 5.974], ["Mo", 9.956, 10.734, 5.977], ["Mo", 5.106, 2.531, 6.087], ["Mo", 10.392, 2.589, 6.187], ["Mo", 5.727, 7.841, 6.279], ["Mo", 0.501, 7.856, 6.316], ["Mo", 6.091, 13.054, 6.556], ["Mo", 0.885, 13.022, 6.558], ["Mo", 6.81, 4.846, 6.84], ["Mo", 1.506, 4.856, 6.872], ["Mo", 2.327, 1.91, 7.182], ["Mo", 7.099, 9.922, 7.24], ["Mo", 1.872, 9.934, 7.256], ["O", 4.958, 4.218, 7.271], ["Mo", 7.723, 1.84, 7.278], ["Mo", 3.026, 7.085, 7.356], ["Mo", 8.285, 7.034, 7.379], ["Mo", 8.471, 12.299, 7.595], ["Mo", 3.229, 12.315, 7.609], ["O", 5.821, 1.405, 7.676], ["O", 9.405, 2.542, 8.101], ["O", 2.625, 3.666, 8.209], ["Mo", 9.041, 4.909, 8.607], ["O", 7.237, 3.9, 8.638], ["Mo", 5.697, 7.128, 8.674], ["Mo", 5.722, 11.603, 8.693], ["Mo", 0.504, 7.025, 8.697], ["Mo", 0.499, 11.639, 8.702], ["O", 0.55, 4.944, 8.746], ["Mo", 9.567, 9.362, 8.94], ["Mo", 4.343, 9.371, 8.965], ["Mo", 4.188, 4.941, 9.08], ["Mo", 4.537, 0.693, 9.145], ["Mo", 9.746, 0.699, 9.171], ["O", 4.685, 2.816, 9.398], ["O", 1.008, 1.902, 9.413], ["Mo", 2.925, 7.163, 9.943], ["Mo", 8.137, 7.166, 9.958], ["Mo", 8.164, 11.521, 9.968], ["Mo", 2.932, 11.527, 9.996], ["Mo", 2.805, 2.628, 9.996], ["Mo", 8.124, 2.609, 10.01], ["Mo", 1.48, 9.325, 10.499], ["Mo", 6.704, 9.32, 10.502], ["Mo", 6.749, 4.914, 10.502], ["Mo", 6.865, 0.399, 10.539], ["Mo", 1.62, 0.333, 10.623], ["Mo", 1.481, 4.998, 10.637], ["Mo", 5.286, 7.116, 11.231], ["Mo", 5.312, 11.572, 11.249], ["Mo", 0.062, 2.7, 11.262], ["Mo", 0.08, 11.547, 11.267], ["Mo", 5.365, 2.645, 11.279], ["Mo", 0.049, 7.158, 11.288], ["Mo", 9.1, 4.876, 11.868], ["Mo", 9.157, 0.416, 11.879], ["Mo", 3.891, 9.344, 11.882], ["Mo", 3.872, 4.896, 11.886], ["Mo", 9.101, 9.348, 11.889], ["Mo", 3.937, 0.432, 11.904], ["Mo", 7.654, 7.113, 12.573], ["Mo", 2.454, 7.134, 12.59], ["Mo", 7.69, 11.554, 12.592], ["Mo", 7.689, 2.667, 12.598], ["Mo", 2.492, 2.661, 12.608], ["Mo", 2.474, 11.535, 12.617], ["Mo", 6.258, 9.337, 13.227], ["Mo", 1.06, 0.435, 13.233], ["Mo", 6.26, 4.887, 13.233], ["Mo", 6.301, 0.431, 13.239], ["Mo", 1.041, 9.341, 13.241], ["Mo", 1.032, 4.902, 13.25], ["Mo", 10.075, 2.663, 13.903], ["Mo", 4.823, 7.11, 13.919], ["Mo", 4.849, 11.568, 13.921], ["Mo", 10.069, 11.562, 13.922], ["Mo", 10.043, 7.121, 13.927], ["Mo", 4.844, 2.662, 13.937], ["Mo", 8.638, 4.889, 14.586], ["Mo", 8.638, 9.337, 14.593], ["Mo", 8.654, 0.427, 14.593], ["Mo", 3.411, 4.895, 14.595], ["Mo", 3.418, 9.335, 14.596], ["Mo", 3.433, 0.419, 14.598], ["Mo", 7.202, 7.119, 15.26], ["Mo", 7.221, 11.565, 15.263], ["Mo", 1.979, 7.117, 15.268], ["Mo", 1.993, 11.57, 15.269], ["Mo", 7.229, 2.652, 15.27], ["Mo", 1.989, 2.657, 15.278], ["Mo", 5.796, 4.881, 15.932], ["Mo", 5.79, 9.341, 15.934], ["Mo", 0.559, 9.345, 15.935], ["Mo", 0.558, 4.88, 15.935], ["Mo", 0.568, 0.435, 15.941], ["Mo", 5.801, 0.436, 15.941]], "upper_crystal": {"fills_the_heights_above_A": 16.273, "vectors_A": [[0.0, -4.4559, 0.0], [5.225, 0.0, 0.0], [-1.425, 2.2279, 0.6717]], "atoms_A": [["Mo", 11.015, 0.43, 15.937]]}}, "notes_on_the_results": {"doubts": ["Fewer than two of the independent searches ended on a form that r²SCAN puts within 0.03 J/m² of this one, so a lower one may well exist."]}, "run_times": ["search for the boundary's low forms, on the learned potentials PET-MAD-XS and PET-MAD, 3 runs: 4,533 to 4,881 s each on 32 vCPUs (AMD EPYC).", "anneals by molecular dynamics, and relaxations with a learned potential, and not DFT (296 atoms): 456 s on one shared H100.", "r²SCAN relaxation of a form of the boundary, in our DFT code, 4 runs (296 atoms): 23 to 33 s each on one H100.", "r²SCAN single points of the grains' perfect crystals, in our DFT code, 2 runs (1 atoms): 9 to 13 s each on one H200.", "r²SCAN relaxation of a form of the boundary, in our DFT code, 8 runs (296 atoms): 307 to 1,120 s each on 32 vCPUs (AMD EPYC, AMD EPYC 9755, Intel Xeon).", "r²SCAN relaxation of the clean boundary, in our DFT code (280 atoms): 13 s on one H200.", "relaxations of the guest in the perfect crystal's holes, on the learned potential PET-MAD (145 atoms): 72 s on 32 vCPUs (AMD EPYC).", "r²SCAN relaxation of the guest in the perfect crystal, in our DFT code, 3 runs (144 to 145 atoms): 22 to 33 s each on one H200.", "r²SCAN single point of the perfect supercell, in our DFT code, 2 runs (144 atoms): 8 to 79 s each on one H200.", "r²SCAN single point of the guest in the perfect crystal, in our DFT code (145 atoms): 90 s on one H200.", "PBEsol relaxation of the bulk, in our DFT code (1 atoms): 7 s on 16 vCPUs (AMD EPYC).", "PBEsol single point of the guest in the perfect crystal, in our DFT code (145 atoms): 57 s on one H200.", "PBEsol single point of the perfect supercell, in our DFT code (144 atoms): 38 s on one H200.", "RPBE relaxation of the bulk, in our DFT code (1 atoms): 9 s on 16 vCPUs (AMD EPYC).", "RPBE single point of the guest in the perfect crystal, in our DFT code (145 atoms): 58 s on one H200.", "RPBE single point of the perfect supercell, in our DFT code (144 atoms): 38 s on one H200.", "r²SCAN single point of the bicrystal with its guests, in our DFT code (296 atoms): 194 s on one H100.", "PBEsol single point of the bicrystal with its guests, in our DFT code (296 atoms): 96 s on one H100.", "PBEsol single points of the grains' perfect crystals, in our DFT code (1 atoms): 11 s on one H200.", "RPBE single point of the bicrystal with its guests, in our DFT code (296 atoms): 104 s on one H100.", "RPBE single points of the grains' perfect crystals, in our DFT code (1 atoms): 14 s on one H200.", "r²SCAN single point of the bicrystal, in our DFT code (280 atoms): 155 s on one H200.", "PBEsol single point of the bicrystal, in our DFT code (280 atoms): 84 s on one H200.", "RPBE single point of the bicrystal, in our DFT code (280 atoms): 87 s on one H200.", "r²SCAN transmission in our DFT code (414 atoms): 886 s on one H100.", "PBEsol transmission in our DFT code (414 atoms): 837 s on one H100.", "LAK transmission in our DFT code (414 atoms): 961 s on one H100.", "r²SCAN transmission in our DFT code (406 atoms): 482 s on one H200.", "PBEsol transmission in our DFT code (406 atoms): 444 s on one H200.", "LAK transmission in our DFT code (406 atoms): 528 s on one H200.", "r²SCAN relaxation of the boundary with its guests taken out again, in our DFT code (280 atoms): 47 s on one H100."]}